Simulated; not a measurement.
{"formula": "Bi2O2(SeO3)", "space_group": "Aem2", "property": "the electronic and static permittivities, Born charges and optical vibrations at Γ", "method": {"name": "the dielectric response, starting from the crystal as relaxed in B3LYP", "program": "our DFT code", "run_in": "B3LYP", "as_run": ["Our DFT code calculated the response to a field and the vibrations at Γ by perturbation theory in B3LYP, for the relaxed crystal. The force constants come from a coarser k-mesh than usual, and are corrected by the change that r²SCAN shows between the two."], "by_quantity": ["birefringence: B3LYP, of the electrons alone, at long wavelengths; in size", "refractive index: B3LYP, of the electrons alone, at long wavelengths"], "in_general": "Perturbation theory gives the electronic permittivity and, except in most magnets, the Born charges. Where it can't take the ground state's functional, another stands in. Harmonic vibrations give the ions' part. Against measurements, r²SCAN's electronic permittivity was typically 5% off (HSE06's 2%), at worst 31% high or 66% low, and the top frequency 3%. Across 120 crystals, r²SCAN's static permittivity was typically 4% off below 20, and 21% above. Our DFT code gives the electrons' response and force constants. A repeat uses VASP. Our own scripts take slopes where runs give only forces or Berry phases, impose symmetry and sum rules, find the modes, and apply Gonze and Lee's formulas.", "caveats": ["Those differ slightly, which adds to the error of any difference between the runs, and can by itself fail a check."]}, "notes": ["Our DFT code calculated the response to a field and the vibrations at Γ by perturbation theory in B3LYP, for the relaxed crystal. The force constants come from a coarser k-mesh than usual, and are corrected by the change that r²SCAN shows between the two."], "caution": "Some of these results are doubtful; see the notes after them.", "structure": {"cell": {"a": 11.881, "b": 16.813, "c": 5.567}, "sites": [["Bi", "4c", 0.1208, 0.25, 0], ["Bi", "4c", 0.3673, 0.25, 0.4617], ["Bi", "8d", 0.1047, 0.0852, 0.4501], ["Se", "8d", 0.3527, 0.092, 0.9686], ["O", "4a", 0, 0, 0.2563], ["O", "4c", 0.2018, 0.25, 0.3482], ["O", "8d", 0.0193, 0.1589, 0.173], ["O", "8d", 0.2378, 0.0545, 0.1087], ["O", "8d", 0.2903, 0.1577, 0.7724], ["O", "8d", 0.4131, 0.1535, 0.1793]], "relaxed_in": "B3LYP", "starting_structure": "a measured one from the Crystallography Open Database"}, "values": {"electronic_permittivity": 4.16, "static_permittivity": null, "refractive_index": 2.04, "birefringence": 0.132, "lowest_optical_vibration_at_Γ_in_cm⁻¹": 21, "highest_vibration_at_Γ_without_the_longitudinal_shift_in_cm⁻¹": 816, "highest_vibration_at_Γ_with_the_longitudinal_shift_in_cm⁻¹": 820}, "notes_on_the_results": {"notes": ["Electronic permittivity ε∞, with the ions held: 3.88 along a, 4.19 along b and 4.42 along c, with a mean of 4.16. Well below the gap and above the vibrations, the mean gives a refractive index of 2.040, and the birefringence is 0.132. Light that passes straight through the layers has indices of 2.047 and 2.101, which differ by 0.054.", "Born charges in e, as means over directions, with their range over an element's sites: Bi +3.78 to +4.38, Se +2.87, O −2.60 to −2.00.", "The static permittivity is too unsure to count as a result. It rests on a polar vibration so soft, at 21 cm⁻¹, that a small error in the forces would change it by more than a fifth. As calculated, the static permittivity would be 11.0 along a, 81.4 along b and 35.1 along c, with a mean of 42.5. The polar vibrations' mean frequency, weighted by what each adds and taken over inverse squares, is only roughly 27 cm⁻¹.", "Optical vibrations at Γ, without the longitudinal shift, run from 21 to 816 cm⁻¹, and number 93. The lowest one's kinetic energy is 72% Bi and 19% O, and the highest one's 89% O and 11% Se. With the field that a long polar wave brings, the highest frequency in any direction is 820 cm⁻¹."], "on_the_method": {"caveats": ["The static permittivity is too unsure to count as a result. It rests on a polar vibration so soft, at 21 cm⁻¹, that a small error in the forces would change it by more than a fifth."]}}, "run_times": {"this_calculation": ["Our DFT code, B3LYP DFPT Γ-point phonons with their ground state (32 atoms, 6 k-points): 58 min on 16 vCPUs (AMD EPYC).", "Our DFT code, r²SCAN DFPT Γ-point phonons with their ground state, 2 runs (32 atoms): 2.8 min (6 k-points) and 5.0 min (16 k-points) on 16 vCPUs.", "Our DFT code, B3LYP single point (32 atoms, 6 k-points): 88 s on 16 vCPUs (Intel Xeon).", "Our DFT code, B3LYP DFPT permittivity and Born charges with their ground state (32 atoms, 6 k-points): 12 min on 16 vCPUs (AMD EPYC).", "Our DFT code, B3LYP DFPT permittivity and Born charges with their ground state (32 atoms, 24 k-points): 18 min on 32 vCPUs (AMD EPYC).", "Our DFT code, r²SCAN DFPT permittivity and Born charges with their ground state (32 atoms, 6 k-points): 1.9 min on 16 vCPUs (AMD EPYC).", "Our DFT code, r²SCAN DFPT permittivity and Born charges with their ground state (32 atoms, 16 k-points, further k-points of its own for the field's response): 29 s on 16 vCPUs (AMD EPYC).", "Together these used 31 vCPU-hours."]}}